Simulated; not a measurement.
{"formula": "PmNpO4", "space_group": "P4/mbm", "property": "band gap", "method": {"name": "HSE06, without phonons or spin–orbit coupling", "program": "our DFT code", "known_error": "We have no test on such magnets, and in our tests on four magnetic dioxides of actinides HSE06 missed the measured gap by 0.3 eV on average."}, "notes": ["The least direct gap is taken within one spin.", "Real 4f levels can lie within the gap, and absorb light below it.", "Spin–orbit coupling, which is left out, splits a partly filled f shell, and may change this gap markedly.", "The remaining notes are on the crystal's structure and ground state.", "Pm is calculated as trivalent, with its 4f electrons held in the core, so their moment and levels are left out. Its PAW file is pslibrary's, regenerated with an added f projector that was set by agreement with VASP.", "A partly filled 5f shell has several states in r²SCAN, and a calculation can end in one that is up to 0.1 eV per atom above the lowest, with another gap and another ranking of the magnetic orders.", "The ground state's moments on neptunium are the spins alone, without the orbital moments that spin–orbit coupling brings. The real moments on neptunium, and their order, may be quite different, or they may vanish.", "r²SCAN puts the filled 5f levels of neptunium too high and the empty ones too low, so the real gap may be much wider than r²SCAN's, as it was by 1.5 to 2 eV in our tests of three dioxides.", "The ground state's values with spin–orbit coupling are our DFT code's without it, plus the changes that VASP finds in r²SCAN, since our DFT code can't add it with our PAW files that hold 4f electrons in the core.", "r²SCAN can choose the wrong magnetic order, or give one to a crystal that really has none."], "caution": "The crystal's structure or ground state is in some doubt; see the notes after the results.", "values": {"band_gap_eV": 2.81, "gap_type": "indirect", "valence_top_at": "A", "conduction_bottom_at": "Z", "least_direct_gap_eV": 2.99, "least_direct_gap_at": "Z", "band_gap_with_spin_orbit_eV": null}, "structure": {"cell": {"a": 5.411, "c": 5.547}, "sites": [["Pm", "2a", 0, 0, 0], ["Np", "2c", 0, 0.5, 0.5], ["O", "8k", 0.2147, 0.7147, 0.2621]], "relaxed_in": "r²SCAN", "starting_structure": "a calculated one from the Open Quantum Materials Database"}, "ground_state": {"method": "r²SCAN", "program": "our DFT code", "energy_above_hull_meV_per_atom": 8, "band_gap_eV": 0.84, "band_gap_with_spin_orbit_eV": 0.74, "magnetic_order_without_4f_moments": "ferromagnetic", "kind_of_order_is_decided_in_this_method": false}, "notes_on_the_results": {"notes": ["Both edges belong to the majority spin.", "HSE06 with spin–orbit coupling isn't set up here for magnets. The change that the coupling makes in VASP's r²SCAN would leave a gap of 2.71 eV, but what it does to this partly filled shell there needn't hold in HSE06.", "The remaining notes are on the crystal's structure and ground state.", "The crystal lies 8 meV per atom above another structure of this formula, one from Alexandria in space group R-3m.", "The magnetic order is undecided, since the lowest states are too close to rank with confidence.", "The gap depends on the order: in r²SCAN and on the same k-points, another state, with opposed spins and no net moment, has a gap that is 0.18 eV wider.", "The ground state's band edges weren't searched for again with spin–orbit coupling, so its gap with that may be too wide."]}, "run_times": {"this_property": ["Our DFT code, HSE06 single point with band energies, 2 runs (12 atoms, 54 k-points, bands at 4 k-points, spin-polarised): 1.9 to 3.0 min each on 16 vCPUs (Intel Xeon).", "Our DFT code, PBEsol+U single point, 2 runs (12 atoms, 3×3×3 k-mesh, spin-polarised): 13 s each on 4 vCPUs (Intel Xeon).", "Our DFT code, PBEsol+U search for the lowest filling of the orbitals (12 atoms, 3×3×3 k-mesh, spin-polarised, light settings): 39 s on 4 vCPUs (Intel Xeon).", "Together these used 83 vCPU-minutes."]}}